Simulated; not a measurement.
{"formula": "RbPb2F7", "space_group": "Cmmm", "property": "Bader charges", "method": {"name": "r²SCAN, with Bader's analysis of the density", "program": "our DFT code", "known_error": "In our tests on over 100 crystals, our DFT code's and VASP's mean charges of an element differed by 0.01 e in the median, and by about 0.3 e at most, in perchlorates, where our DFT code's match a calculation with all the electrons."}, "notes": ["A Bader charge is not an oxidation state: in a salt it's usually smaller, and in an alloy it also counts how the atoms share the space.", "Our own script averages the atoms' charges, and gives any maximum of the density on a bond between two like atoms of a non-metal or metalloid to those atoms.", "Electrons between the atoms, as in an electride, count as an atom's unless the density has a maximum there.", "The values leave out spin–orbit coupling."], "caution": "The crystal's structure or ground state is in some doubt; see the notes after the results.", "structure": {"cell": {"a": 7.209, "b": 11.476, "c": 4.443}, "sites": [["Rb", "2a", 0, 0, 0], ["Pb", "4j", 0, 0.3056, 0.5], ["F", "2c", 0.5, 0, 0.5], ["F", "4i", 0, 0.2909, 0], ["F", "8q", 0.1874, 0.1438, 0.5]], "relaxed_in": "r²SCAN", "starting_structure": "a calculated one from the Alexandria database"}, "values": {"mean_charges_e": {"Rb": 0.93, "Pb": 2.04, "F": -0.72}, "mean_basin_volumes_Å3": {"Rb": 28.1, "Pb": 16.0, "F": 16.6}}, "ground_state": {"method": "r²SCAN", "program": "our DFT code", "energy_above_hull_meV_per_atom": 92, "magnetic_order": "none"}, "notes_on_the_results": {"notes": ["The basins leave out 4% of the cell, where the density is under 0.001 electrons per bohr³.", "The remaining notes are on the crystal's structure and ground state.", "In our runs, under 1% of the halogen-rich crystals that began from a measured structure were metals without moments. So the real crystal may distort, split its valences or take moments, and have a gap, though HSE06 seldom opened one in such a metal's own structure."]}, "run_times": {"this_property": ["Our DFT code, r²SCAN single point with Bader charges (10 atoms, 480 k-points): 19 s on 4 vCPUs (Intel Xeon)."]}}